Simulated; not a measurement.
{"material": "amorphous SiO₂/largely crystalline HfO₂ with an oxide layer of 50% In and 50% Sr", "family": "dipole layers between amorphous silica and largely crystalline hafnia", "design": {"dopant": "Sr", "codopant": "In", "share": 50}, "added_cations_1e14_per_cm2": {"In": 3.63, "Sr": 3.63}, "method": "Learned potentials made this structure. NEP89 quenched the two films, and PET-MAD relaxed them, and then, with every mass set to 25 u, melted the middle of the stack at 5000 K, held it at 3200 K for 4.5 ps, cooled it to 1400 K in 9 ps and then to 100 K, and relaxed it. r²SCAN at 500 eV (PAW, Γ point, dipole correction) then relaxed it for up to 12 steps, towards 0.12 eV/Å. Atoms tagged 0 stayed where the potentials put them, and those tagged 2 moved as one body. The undoped stacks' and crystalline oxides' values were calculated beforehand in the DFT code, with the same PAW files. A threshold shift is the vacuum step of a blank, which is the same stack with a layer of HfO₂, less this stack's.", "check_against_measurements": "This method missed its check: for six elements, differences between mean shifts were 0.32 V off, where 0.25 was allowed and predicting no change gives 0.44. That supports a large change's direction, and not its size. The other quantities are unchecked. No measured shift was compared for In. Measured with Sr alone, in other stacks: the most negative of five caps of unknown dose (Kirsch et al., Applied Physics Letters, 2008), whose shifts were 0.25 to 0.6 V in size (Sivasubramani et al., VLSI Symposium 2007).", "limits": "There is no silicon channel, gate metal or fixed charge, and the layer was put at the interface by hand. The potentials have no explicit long-range electrostatics. PET-MAD's energies favour large dipoles more than r²SCAN's do, so it probably exaggerates differences between layers. The slab's free faces can set its gap. The melt's height is fixed by an assumed volume for each oxide, which the added thickness mostly repeats.", "note": "This is one small glass. Its step scatters from glass to glass by 0.6 to 1.2 V, depending on the layer, so only the mean of many is a prediction. A state's shares are as the DFT code divides it among the atoms, and another division would give other shares.", "zero_of_the_shifts": "The blank only adds HfO₂ to HfO₂, which should shift nothing, yet its vacuum step lies 0.26 ± 0.05 V from that of the stack with no layer, for an unknown cause. So the zero of these shifts is unsure by about that much, and those from the blank were mostly more negative than the measured ones.", "threshold_shift_of_all_cells_V": {"mean": -0.814, "standard_error": 0.07, "cells": 127, "mean_from_the_stack_with_no_layer": -0.549}, "r2SCAN": {"vacuum_step_hafnia_less_silica_eV": -1.188, "slab_gap_eV": 3.481, "highest_filled_state_shares": {"O": 0.95, "Si": 0.05, "Hf": 0.0, "Sr": 0.01, "In": 0.0}, "lowest_empty_state_shares": {"O": 0.56, "Si": 0.06, "Hf": 0.03, "Sr": 0.04, "In": 0.31}, "threshold_shift_V": 0.237, "largest_force_left_eV_per_angstrom": 0.577, "dopants": {"In": {"effective_coordination_number": 4.37, "oxygen_bond_angstrom": 2.092, "share_of_its_oxygens_on_Si": 0.71, "share_of_its_oxygens_on_Hf": 0.41}, "Sr": {"effective_coordination_number": 5.31, "oxygen_bond_angstrom": 2.58, "share_of_its_oxygens_on_Si": 0.67, "share_of_its_oxygens_on_Hf": 0.46}}, "Si_O_Si_bridges": 39, "oxygens_on_one_Si": 18, "O_O_bonds": 0}, "structure_from_the_learned_potentials": {"cell_angstrom": [10.5, 10.5, 29.0], "elements": "O O O O Si O O Si O O O Si O O Si O O Si O O O O O O O O O O Si O Si O Si O O Si O Si O O O O Si O Si O O Si O O Si Si Si O O Si O O O O O Si Si O Si Si O Si Si Si O O O O O O O O O O Hf Hf Hf Hf Hf O Hf O O Hf Hf O O O O O O O O Hf O O O Hf Hf O Hf O O Hf Hf O Hf O O Hf O O O O O O Hf O O Hf Hf Hf O O Hf Hf Hf O Hf O O O O O O O O O O Sr O O O In O Sr Sr O O In O O In O In Sr", "tags": "010000101011000010001100101101100111011101101010101010001111111000110110212121212221211122121222221122121221111222212111122112112111222211111221111111111111111111", "positions_angstrom": [[1.927, 1.31, 7.602], [8.42, 8.112, 12.18], [3.949, 4.829, 5.831], [0.362, 1.265, 5.481], [1.901, 1.433, 5.969], [4.692, 8.739, 5.347], [3.616, 6.246, 11.077], [2.369, 4.428, 5.961], [9.475, 4.089, 16.274], [0.579, 6.617, 7.405], [2.653, 0.328, 14.049], [5.004, 6.707, 10.5], [9.398, 4.539, 7.182], [5.057, 4.369, 8.032], [8.849, 8.543, 6.027], [2.846, 0.21, 5.455], [9.669, 10.322, 11.612], [0.757, 1.27, 8.719], [10.086, 7.746, 5.306], [2.122, 8.178, 5.826], [8.436, 10.028, 13.88], [4.265, 8.578, 14.506], [7.41, 8.107, 5.394], [7.438, 3.297, 8.407], [6.0, 3.011, 10.379], [5.612, 6.641, 6.641], [4.875, 7.842, 9.373], [1.218, 8.627, 11.842], [5.364, 5.053, 6.601], [9.524, 3.388, 11.229], [5.827, 2.867, 12.042], [6.166, 9.104, 7.465], [8.04, 3.655, 6.93], [1.399, 4.541, 11.722], [0.126, 5.102, 9.51], [8.692, 8.406, 9.175], [9.86, 1.13, 7.914], [0.193, 4.252, 15.21], [4.851, 1.547, 11.911], [0.846, 2.609, 9.654], [2.357, 2.89, 5.408], [8.021, 9.784, 9.491], [7.614, 6.915, 11.455], [6.804, 4.389, 6.12], [0.397, 3.906, 10.596], [1.598, 4.3, 7.417], [4.275, 9.635, 12.201], [5.981, 8.136, 6.157], [6.87, 10.328, 11.755], [1.528, 5.65, 5.206], [5.282, 0.048, 11.352], [9.491, 1.085, 6.327], [6.129, 4.089, 9.204], [8.904, 10.156, 5.875], [3.611, 9.394, 7.653], [0.962, 7.053, 5.888], [2.044, 7.142, 14.066], [10.205, 8.314, 9.793], [7.972, 7.077, 9.884], [0.989, 0.059, 9.777], [5.982, 7.196, 11.768], [8.3, 9.719, 12.322], [4.042, 10.061, 13.814], [8.875, 8.168, 7.601], [4.966, 9.235, 8.544], [0.256, 5.11, 7.92], [5.994, 5.496, 9.968], [3.296, 7.374, 15.07], [3.306, 9.262, 6.054], [0.328, 9.424, 10.764], [5.114, 10.388, 9.723], [8.444, 2.309, 6.107], [2.535, 6.562, 23.732], [2.617, 0.027, 20.147], [2.531, 1.312, 23.734], [5.972, 0.115, 20.17], [6.033, 9.002, 23.79], [7.115, 8.912, 16.791], [4.28, 1.352, 21.78], [1.704, 4.022, 15.817], [9.533, 5.19, 22.26], [4.283, 2.605, 23.364], [0.784, 7.854, 23.362], [8.539, 6.279, 15.779], [7.782, 7.855, 23.362], [9.536, 0.541, 20.03], [0.693, 6.562, 19.639], [8.225, 3.002, 18.514], [7.782, 1.354, 21.779], [0.783, 2.604, 23.363], [0.935, 1.074, 19.514], [2.534, 9.002, 23.794], [0.029, 3.093, 14.05], [0.784, 4.076, 21.974], [0.779, 1.353, 21.778], [2.533, 3.753, 23.792], [9.532, 6.559, 23.732], [7.78, 6.604, 21.777], [7.792, 6.028, 17.616], [2.781, 9.109, 18.168], [6.031, 6.561, 23.732], [9.533, 3.75, 23.785], [5.791, 2.594, 19.409], [2.535, 10.44, 22.265], [9.086, 9.296, 17.678], [6.033, 1.312, 23.734], [6.033, 5.191, 22.261], [9.803, 7.837, 19.014], [9.521, 5.447, 20.199], [7.941, 6.565, 19.553], [4.251, 1.403, 19.688], [7.782, 9.327, 21.974], [6.033, 10.441, 22.264], [9.534, 8.999, 23.785], [6.034, 3.752, 23.789], [7.597, 1.584, 19.683], [4.281, 6.602, 21.775], [9.536, 7.986, 16.191], [5.38, 0.288, 14.387], [2.698, 2.55, 19.311], [6.056, 5.668, 19.964], [4.283, 4.075, 21.975], [4.282, 7.853, 23.362], [7.619, 0.38, 18.126], [7.423, 8.437, 19.347], [7.783, 2.605, 23.363], [6.049, 9.462, 18.402], [5.956, 5.737, 13.817], [4.283, 9.325, 21.975], [2.438, 5.243, 20.147], [2.082, 4.063, 17.964], [4.113, 6.308, 19.528], [9.534, 10.44, 22.262], [0.787, 9.327, 21.976], [2.533, 5.19, 22.262], [7.782, 4.077, 21.973], [7.17, 4.696, 14.917], [2.68, 8.037, 16.442], [9.659, 0.272, 16.387], [3.922, 4.985, 18.0], [2.396, 7.714, 19.505], [9.533, 1.308, 23.735], [0.782, 6.601, 21.778], [10.074, 5.61, 14.48], [4.261, 0.109, 18.052], [0.437, 9.402, 14.624], [7.293, 2.538, 12.578], [5.063, 4.049, 12.828], [4.672, 7.979, 18.502], [8.787, 3.886, 13.118], [7.113, 7.243, 14.594], [6.253, 4.162, 17.617], [8.202, 1.524, 10.14], [7.739, 5.549, 12.307], [4.34, 6.105, 14.962], [6.734, 9.33, 14.864], [0.63, 2.48, 18.113], [0.864, 5.535, 17.99], [9.381, 2.162, 17.046], [0.976, 10.02, 18.182], [1.898, 6.647, 12.068], [2.55, 2.789, 13.572]]}, "structure_after_r2SCAN": {"cell_angstrom": [10.5, 10.5, 29.0], "elements": "O O O O Si O O Si O O O Si O O Si O O Si O O O O O O O O O O Si O Si O Si O O Si O Si O O O O Si O Si O O Si O O Si Si Si O O Si O O O O O Si Si O Si Si O Si Si Si O O O O O O O O O O Hf Hf Hf Hf Hf O Hf O O Hf Hf O O O O O O O O Hf O O O Hf Hf O Hf O O Hf Hf O Hf O O Hf O O O O O O Hf O O Hf Hf Hf O O Hf Hf Hf O Hf O O O O O O O O O O Sr O O O In O Sr Sr O O In O O In O In Sr", "tags": "010000101011000010001100101101100111011101101010101010001111111000110110212121212221211122121222221122121221111222212111122112112111222211111221111111111111111111", "positions_angstrom": [[1.927, 1.31, 7.602], [8.458, 7.96, 12.106], [3.949, 4.829, 5.831], [0.362, 1.265, 5.481], [1.901, 1.433, 5.969], [4.692, 8.739, 5.347], [3.615, 6.186, 11.013], [2.369, 4.428, 5.961], [8.949, 2.786, 15.921], [0.579, 6.617, 7.405], [2.829, 0.248, 14.195], [4.995, 6.651, 10.421], [9.398, 4.539, 7.182], [5.057, 4.369, 8.032], [8.849, 8.543, 6.027], [2.846, 0.21, 5.455], [9.652, 10.23, 11.567], [0.757, 1.27, 8.719], [10.086, 7.746, 5.306], [2.122, 8.178, 5.826], [8.567, 9.765, 13.885], [3.878, 8.273, 14.606], [7.41, 8.107, 5.394], [7.438, 3.297, 8.407], [5.84, 2.847, 10.247], [5.612, 6.641, 6.641], [4.878, 7.764, 9.273], [1.3, 8.579, 11.72], [5.364, 5.053, 6.601], [9.384, 3.387, 11.088], [5.711, 2.721, 11.91], [6.166, 9.104, 7.465], [8.04, 3.655, 6.93], [1.304, 4.487, 11.674], [0.111, 5.115, 9.499], [8.671, 8.342, 9.177], [9.86, 1.13, 7.914], [-0.237, 3.395, 15.215], [4.816, 1.356, 11.939], [0.816, 2.606, 9.63], [2.357, 2.89, 5.408], [7.956, 9.693, 9.506], [7.588, 6.802, 11.391], [6.804, 4.389, 6.12], [0.303, 3.877, 10.558], [1.598, 4.3, 7.417], [4.401, 9.426, 12.396], [5.981, 8.136, 6.157], [6.904, 10.199, 11.825], [1.528, 5.65, 5.206], [5.306, -0.142, 11.465], [9.491, 1.085, 6.327], [6.106, 4.014, 9.191], [8.904, 10.156, 5.875], [3.611, 9.394, 7.653], [0.962, 7.053, 5.888], [1.73, 6.807, 13.896], [10.191, 8.275, 9.764], [7.962, 6.982, 9.817], [0.975, 0.049, 9.76], [5.965, 7.142, 11.687], [8.339, 9.561, 12.322], [4.099, 9.784, 14.022], [8.875, 8.168, 7.601], [4.966, 9.235, 8.544], [0.256, 5.11, 7.92], [5.997, 5.402, 9.988], [2.992, 6.952, 14.903], [3.306, 9.262, 6.054], [0.335, 9.384, 10.726], [5.094, 10.259, 9.822], [8.444, 2.309, 6.107], [2.035, 5.351, 23.638], [2.13, -1.157, 20.044], [2.031, 0.102, 23.641], [5.469, -1.046, 20.089], [5.533, 7.791, 23.697], [6.901, 7.674, 16.827], [3.78, 0.141, 21.687], [1.243, 3.069, 15.874], [9.034, 3.98, 22.167], [3.783, 1.395, 23.271], [0.284, 6.643, 23.269], [8.011, 5.896, 15.822], [7.282, 6.644, 23.268], [9.036, -0.705, 19.791], [0.21, 5.367, 19.58], [7.76, 1.966, 18.533], [7.282, 0.144, 21.686], [0.283, 1.393, 23.27], [0.483, -0.018, 19.447], [2.034, 7.792, 23.7], [-0.096, 2.731, 13.715], [0.285, 2.865, 21.881], [0.279, 0.143, 21.685], [2.033, 2.543, 23.698], [9.032, 5.348, 23.639], [7.28, 5.394, 21.684], [7.365, 5.057, 17.563], [2.329, 8.023, 18.213], [5.531, 5.35, 23.639], [9.033, 2.539, 23.692], [5.277, 1.481, 19.274], [2.035, 9.23, 22.172], [8.713, 8.339, 18.004], [5.533, 0.102, 23.641], [5.533, 3.98, 22.168], [9.349, 6.73, 19.168], [9.014, 4.268, 20.115], [7.478, 5.476, 19.523], [3.793, 0.242, 19.594], [7.283, 8.117, 21.881], [5.533, 9.23, 22.171], [9.034, 7.788, 23.692], [5.534, 2.542, 23.696], [7.04, 0.514, 19.599], [3.781, 5.392, 21.682], [9.41, 7.204, 16.42], [5.486, -0.212, 14.73], [2.216, 1.365, 19.264], [5.592, 4.527, 19.867], [3.783, 2.865, 21.882], [3.783, 6.642, 23.269], [6.986, -0.653, 18.026], [7.0, 7.391, 19.358], [7.283, 1.395, 23.27], [5.613, 8.292, 18.293], [5.749, 5.586, 13.616], [3.783, 8.115, 21.882], [1.953, 4.036, 20.031], [1.621, 2.958, 17.948], [3.652, 5.143, 19.436], [9.035, 9.23, 22.169], [0.287, 8.116, 21.882], [2.033, 3.98, 22.169], [7.282, 2.866, 21.88], [6.827, 4.451, 14.748], [2.266, 7.283, 16.346], [8.962, -0.761, 16.456], [3.486, 3.859, 17.901], [1.916, 6.511, 19.414], [9.033, 0.098, 23.642], [0.282, 5.391, 21.684], [9.608, 4.89, 14.836], [3.823, -1.05, 17.991], [0.261, 8.726, 14.989], [7.193, 2.423, 12.418], [4.931, 3.921, 12.618], [4.211, 6.836, 18.469], [8.656, 3.747, 13.033], [6.978, 7.023, 14.395], [5.88, 3.148, 17.426], [8.15, 1.431, 10.142], [7.673, 5.425, 12.216], [4.07, 5.746, 14.713], [7.073, 9.078, 15.182], [0.148, 1.391, 18.079], [0.304, 4.355, 17.937], [8.892, 1.159, 17.033], [0.511, 8.973, 18.068], [1.814, 6.556, 11.848], [2.354, 2.504, 13.484]]}, "run_times": ["melt and quench of 2 cells with the learned potential PET-MAD, 64 runs (162 atoms): 3,182 to 5,678 s each on 4 vCPUs (AMD EPYC, Intel Xeon).", "r²SCAN relaxation, 128 runs (162 atoms): 132 to 921 s each on 16 vCPUs (AMD EPYC, Intel Xeon).", "HSE06 single point, 4 runs (162 atoms): 503 to 770 s each on 16 vCPUs (AMD EPYC)."]}